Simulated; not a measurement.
{"formula": "Hf2Pd2Sn", "space_group": "P4/mbm", "property": "plasma frequency and Fermi velocity", "method": {"name": "r²SCAN", "program": "The DFT code and BoltzTraP2 26.3.1", "known_error": "In our tests on 28 metals, its plasma frequencies missed the measured ones by 13% in the median and were mostly too high, most of all in the magnets Fe and FeSn, at 1.7 and 2.6 times the measured."}, "notes": ["BoltzTraP2 interpolated the bands from 285 irreducible k-points. The sums over the Fermi surface are at 300 K, without spin–orbit coupling. The plasma frequency is Drude's, unscreened. All electrons are taken to have one mean free path λ, which isn't calculated. Correlations that make electrons heavier are left out."], "structure": {"cell": {"a": 7.413, "c": 3.446}, "sites": [["Hf", "4g", 0.1681, 0.6681, 0], ["Pd", "4h", 0.3706, 0.8706, 0.5], ["Sn", "2b", 0, 0, 0.5]], "relaxed_in": "r²SCAN", "starting_structure": "a calculated one from the Alexandria database"}, "values": {"plasma_frequency_eV": 3.83, "rms_fermi_velocity_1e5_m_per_s": 5.03, "resistivity_times_mean_free_path_1e-16_ohm_m2": 18.1, "lowest_plasma_frequency_eV": 2.68, "highest_plasma_frequency_eV": 5.44, "resistivity_times_mean_free_path_along_best_axis_1e-16_ohm_m2": 9.52, "resistivity_times_mean_free_path_along_worst_axis_1e-16_ohm_m2": 32.7}, "ground_state": {"method": "r²SCAN", "program": "dft", "energy_above_hull_meV_per_atom": 65, "magnetic_order": "none"}, "notes_on_the_results": {"notes": ["The plasma frequency is 2.68 eV in the ab plane and 5.44 along c, with a root mean square of 3.83. On their own k-mesh, these sums have 0.42 states per eV and atom at the Fermi level.", "The resistivity times λ is 32.7 × 10⁻¹⁶ Ω m² in the ab plane and 9.52 along c, with a harmonic mean of 18.1.", "The remaining notes are on the crystal's structure and ground state.", "Another structure of this formula, one built by analogy in space group P4_2/mnm, lies 28 meV per atom below the crystal."]}, "run_times": {"this_property": ["r²SCAN single point with band energies (10 atoms, 224 k-points, bands at 54 k-points): 25 s on 4 vCPUs (Intel Xeon).", "r²SCAN single point with band energies, 4 runs (10 atoms, 224 k-points): from 9 s (bands at 285 k-points) to 33 s (bands at 320 k-points) on 16 vCPUs, summing to 80 s.", "BoltzTraP2, band interpolation and Boltzmann transport, 3 runs (10 atoms, 7 bands): from 3 s (54 irreducible k-points) to 4 s (285 irreducible k-points) on 4 vCPUs (AMD EPYC), summing to 11 s.", "Together these used 24 vCPU-minutes."]}}